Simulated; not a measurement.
{"formula": "LuMn2", "space_group": "Cmcm", "property": "electric field gradients and quadrupole couplings", "method": {"name": "r²SCAN", "program": "dft", "known_error": "In our tests on 74 crystals, none a known magnet or with a U, 83 quadrupole couplings lay typically 10% from the measured ones, but small ones can be far off, and in four salts with nearly degenerate d orbitals Fe's Mössbauer splittings were mostly 1.6 to 3 times too large."}, "notes": ["The gradients are for atoms at rest. Vzz is the tensor's principal value of largest size. A coupling is the size of eQVzz/h, for the isotope's tabulated quadrupole moment Q (Stone, IAEA, INDC(NDS)-0833, 2021). A site's number counts its element's sites in the structure's order.", "Spin–orbit coupling is left out, which can move the gradients at and beside Lu. In our tests it moved some heavy elements' by next to nothing, and Bi's in Bi₂Se₃ by over half.", "The gradients are those of the magnetic state, whose order, uneven filling of the orbitals or slight distortion can give a site a gradient or an asymmetry that the structure's symmetry forbids. Where it makes a site's atoms differ, the largest is given. An NQR line leaves out the hyperfine field of that order, which would split it.", "The remaining notes are on the crystal's structure and ground state.", "r²SCAN can give a metal moments that are too large, or that the real one lacks, and can choose the wrong order.", "r²SCAN's large moments on Mn made several metals' volumes over 5% too large in our tests."], "caution": "Some of these results are doubtful; see the notes after them.", "values": {"sites": {"Lu": {"Vzz_1e21_V_per_m2": -3.81, "asymmetry": 0.03, "isotope": "175Lu", "quadrupole_coupling_size_MHz": 322, "highest_NQR_line_MHz": 68.9}, "Mn1": {"Vzz_1e21_V_per_m2": -1.83, "asymmetry": 0.02, "Vzz_axis": "along c", "isotope": "55Mn", "quadrupole_coupling_size_MHz": 14.6, "highest_NQR_line_MHz": 4.38}, "Mn2": {"Vzz_1e21_V_per_m2": -1.6, "asymmetry": 0.27, "Vzz_axis": "along b", "isotope": "55Mn", "quadrupole_coupling_size_MHz": 12.7, "highest_NQR_line_MHz": 3.77}, "Mn3": {"Vzz_1e21_V_per_m2": -1.09, "asymmetry": 0.8, "Vzz_axis": "towards a neighbouring Mn", "isotope": "55Mn", "quadrupole_coupling_size_MHz": 8.72, "highest_NQR_line_MHz": 2.39}}}, "structure": {"cell": {"a": 5.422, "b": 9.24, "c": 8.752}, "sites": [["Lu", "8f", 0, 0.33, 0.0635], ["Mn", "4a", 0, 0, 0], ["Mn", "4c", 0, 0.8156, 0.25], ["Mn", "8g", 0.2494, 0.0704, 0.25]], "relaxed_in": "r²SCAN", "starting_structure": "a calculated one from the Materials Project"}, "ground_state": {"method": "r²SCAN", "program": "dft", "energy_above_hull_meV_per_atom": 15, "magnetic_order": "ferrimagnetic"}, "notes_on_the_results": {"notes": ["By Löwdin's projections, Mn1's d orbitals hold 5.60 electrons, and dxy + dx²−y² − (dxz + dyz)/2 − dz² is −0.02, with z along the axis of Vzz; Mn2's d orbitals hold 5.57 electrons, and dxy + dx²−y² − (dxz + dyz)/2 − dz² is −0.01, with z along the axis of Vzz; Mn3's d orbitals hold 5.59 electrons, and dxy + dx²−y² − (dxz + dyz)/2 − dz² is 0.00, with z along the axis of Vzz. These counts move charge from anions to cations, so they compare only between sites with like neighbours, and to about 0.03 electron. A positive imbalance makes Vzz more positive, but uneven p orbitals, which aren't counted, often outweigh it.", "At Lu, a coarser mesh of k-points may change the gradient by up to a quarter, or by 0.04 × 10²¹ V/m² where it is small.", "The remaining notes are on the crystal's structure and ground state.", "The crystal's relaxation began in space group P6_3/mmc with 12 atoms in the primitive cell, and didn't keep that symmetry.", "The crystal lies 15 meV per atom above another structure of this formula, one built by analogy with a form of LuFe₂, in space group Fd-3m.", "Its opposed Mn moments are equal, as in an antiferromagnet, and it counts as ferrimagnetic only because no symmetry relates their sites.", "A non-collinear magnetic order, of which none was calculated, is likely to be lower."]}, "run_times": {"this_property": ["r²SCAN single point with electric field gradients, 2 runs (12 atoms, spin-polarised): 60 s (500 k-points) and 1.8 min (1,008 k-points) on 16 vCPUs (AMD EPYC).", "r²SCAN single point (12 atoms, 600 k-points, spin-polarised): 83 s on 16 vCPUs (AMD EPYC).", "Together these used 66 vCPU-minutes."]}}